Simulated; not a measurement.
{"formula": "Fe2Rh4ZnAl", "space_group": "P4/mmm", "property": "relaxed structure and formation energy", "method": {"name": "r²SCAN", "program": "dft", "known_error": "On magnetic metals in our tests, it missed measured formation enthalpies by 0.08 eV per atom and volumes by 2% on average. Its competing phases and elements may have used one too. Put on one zero, their energies agreed within 0.13 meV per atom in nine of ten, but about one magnetic run in fifty ended in another state."}, "notes": ["A learned potential took the relaxation's first steps, and DFT finished it. No distortion of lower symmetry was looked for, except any that an order of spins or orbitals brings, so the crystal may be unstable against one.", "The hull is built from a list of measured and predicted phases of these elements, in the same method. Most of those were relaxed by a learned potential and then loosely by DFT, which in a few left the potential's cell as it was.", "In our tests the cohesive energies of 22 transition metals missed by 0.4 eV per atom on average, and a compound carries its elements' errors in proportion.", "The states at the Fermi level are averaged over about 0.1 eV.", "A label such as Fe1 counts that element's sites, in the structure's order.", "Our list of phases has no other structure of this formula, so none was compared.", "r²SCAN puts the magnetic metals Cr, Fe and Co too low in energy beside many of their compounds, so one that has been made can seem unstable, most of all where that element is among its competing phases. In our tests, the formation energies of CoSb, Co₂P, Zr₂Co, HfCo₂, FeGe, FeSi and Cr₃Si lay about 0.1 to 0.2 eV per atom above measured ones, but those of Pt's alloys with Cr or Fe (CrPt₃, FePt, FePt₃ and Fe₃Pt) lay about as far below.", "r²SCAN can give a metal moments that are too large, or that the real one lacks, and can choose the wrong order."], "structure": {"cell": {"a": 4.216, "c": 5.969}, "sites": [["Fe", "1a", 0, 0, 0], ["Fe", "1d", 0.5, 0.5, 0.5], ["Rh", "4i", 0, 0.5, 0.2474], ["Zn", "1b", 0, 0, 0.5], ["Al", "1c", 0.5, 0.5, 0]], "relaxed_in": "r²SCAN", "before_relaxation": {"source": "a calculated one from the Open Quantum Materials Database", "space_group": "P4/mmm", "cell": {"a": 4.25, "c": 6.012}, "sites": [["Fe", "1a", 0, 0, 0], ["Fe", "1d", 0.5, 0.5, 0.5], ["Rh", "4i", 0, 0.5, 0.2468], ["Zn", "1b", 0, 0, 0.5], ["Al", "1c", 0.5, 0.5, 0]]}}, "values": {"formation_energy_eV_per_atom": -0.598, "energy_above_hull_meV_per_atom": 0, "cohesive_energy_eV_per_atom": 5.12, "band_gap_eV": 0.0, "states_at_fermi_level_per_eV_per_atom": 0.1, "unenhanced_sommerfeld_coefficient_mJ_per_K2_per_mol_of_atoms": 0.23, "density_g_per_cm3": 9.64, "volume_Å3_per_atom": 13.26, "magnetic_order": "ferromagnetic", "kind_of_order_is_decided_in_this_method": true, "net_moment_μB_per_formula_unit": 9.03, "dimensions_of_bonding": 3, "is_polar": false, "nearest_neighbours_Å": {"Fe–Rh": 2.57, "Rh–Al": 2.57, "Rh–Zn": 2.59}, "neighbours": {"Fe1": "8 Rh at 2.57 Å, 4 Al at 2.98 Å and 2 Zn at 2.98 Å", "Fe2": "8 Rh at 2.59 Å, 4 Zn at 2.98 Å and 2 Al at 2.98 Å", "Rh": "4 Fe (2 at 2.57 and 2 at 2.59 Å), 2 Al at 2.57 Å, 2 Zn at 2.59 Å and 6 Rh (1 at 2.95, 4 at 2.98 and 1 at 3.02 Å)", "Zn": "8 Rh at 2.59 Å and 6 Fe at 2.98 Å", "Al": "8 Rh at 2.57 Å and 6 Fe at 2.98 Å"}, "lowest_mixture_of_other_formulas": [{"formula": "Fe3Rh4Zn", "space_group": "R-3m", "share_of_atoms": 0.667, "formation_energy_eV_per_atom": -0.339, "structure_is_by_analogy": true}, {"formula": "Rh4ZnAl3", "space_group": "I4/mmm", "share_of_atoms": 0.333, "formation_energy_eV_per_atom": -1.037, "structure_is_by_analogy": true}], "energy_above_that_mixture_meV_per_atom": -26}, "notes_on_the_results": {"notes": ["The formation energy is relative to ferromagnetic bcc Fe, fcc Rh, hcp Zn and fcc Al.", "The relaxed crystal is itself among the listed phases, one from OQMD.", "Its electrons could fill whole bands, but these overlap the next by at least 1.93 eV."]}, "run_times": {"relaxation_and_ground_state": ["The learned potential PET-OMat, first guess at the structure, which DFT may not use (8 atoms): 11 s on 4 vCPUs (AMD EPYC).", "r²SCAN single point, 9 runs: from 10 s (8 atoms, 96 k-points, spin-polarised) to 84 s (16 atoms, 200 k-points, spin-polarised, light settings) on 4 vCPUs (AMD EPYC), summing to 4.5 min.", "r²SCAN single point, 7 runs (spin-polarised): from 11 s (32 atoms, 100 k-points, light settings) to 39 s (32 atoms, 128 k-points, light settings) on 16 vCPUs (AMD EPYC), summing to 2.4 min.", "r²SCAN relaxation, 2 runs (spin-polarised, 5 steps): 13 s (8 atoms, 392 k-points) and 57 s (16 atoms, 432 k-points) on 16 vCPUs (AMD EPYC).", "r²SCAN single point (8 atoms, 400 k-points, spin-polarised, light settings): 27 s on 4 vCPUs (AMD EPYC).", "r²SCAN single point with band energies (8 atoms, 810 k-points, bands at 207 k-points, spin-polarised): 14 s on 16 vCPUs (AMD EPYC).", "r²SCAN single point with band energies (8 atoms, 810 k-points, bands at 12 k-points, spin-polarised): 32 s on 4 vCPUs (AMD EPYC).", "Together these used 83 vCPU-minutes."]}}